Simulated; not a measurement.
{"formula": "Rh4GaAs", "space_group": "Pmc2_1", "property": "electric field gradients and quadrupole couplings", "method": {"name": "r²SCAN", "program": "dft", "known_error": "In our tests on 74 crystals, 83 quadrupole couplings of various elements lay typically 10% from the measured ones, and within 25% four times in five, though small ones can be far off."}, "notes": ["The gradients are for atoms at rest. Vzz is the tensor's principal value of largest size. A coupling is the size of eQVzz/h, for the isotope's tabulated quadrupole moment Q (Stone, IAEA, INDC(NDS)-0833, 2021). A site's number counts its element's sites in the structure's order."], "caution": "Some of these results are doubtful; see the notes after them.", "values": {"sites": {"Rh1": {"Vzz_1e21_V_per_m2": -3.64, "asymmetry": 0.4}, "Rh2": {"Vzz_1e21_V_per_m2": -2.0, "asymmetry": 0.71}, "Rh3": {"Vzz_1e21_V_per_m2": -4.25, "asymmetry": 0.51}, "Rh4": {"Vzz_1e21_V_per_m2": 2.28, "asymmetry": 0.85}, "Ga": {"Vzz_1e21_V_per_m2": 3.97, "asymmetry": 0.45, "isotope": "69Ga", "quadrupole_coupling_size_MHz": 16.4, "highest_NQR_line_MHz": 8.49}, "As": {"Vzz_1e21_V_per_m2": 5.9, "asymmetry": 0.35, "Vzz_axis": "at 84° to its shortest bond (to Rh)", "isotope": "75As", "quadrupole_coupling_size_MHz": 44.4, "highest_NQR_line_MHz": 22.6}}}, "structure": {"cell": {"a": 4.02, "b": 7.587, "c": 5.5}, "sites": [["Rh", "2a", 0, 0.0521, 0], ["Rh", "2a", 0, 0.311, 0.3625], ["Rh", "2b", 0.5, 0.1717, 0.6805], ["Rh", "2b", 0.5, 0.4592, 0.0658], ["Ga", "2a", 0, 0.3625, 0.8091], ["As", "2b", 0.5, 0.1539, 0.2328]], "relaxed_in": "r²SCAN", "starting_structure": "a calculated one from the Materials Project"}, "ground_state": {"method": "r²SCAN", "program": "dft", "energy_above_hull_meV_per_atom": 60, "magnetic_order": "none"}, "notes_on_the_results": {"notes": ["By Löwdin's projections, As's p orbital along the axis of Vzz holds 1.07 electrons, and the two across it 1.13 each on average. These counts move charge from anions to cations, so they compare only between sites with like neighbours, and to about 0.03 electron. In our tests an imbalance of under 0.2 electron followed the gradient poorly.", "At Rh1, Rh2, Rh3, Rh4 and Ga, a coarser mesh of k-points may change the gradient by up to a quarter, or by 0.04 × 10²¹ V/m² where it is small.", "Where the asymmetry is near 1, Vzz's sign and axis say little."]}, "run_times": {"this_property": ["r²SCAN single point with electric field gradients (12 atoms, 1,056 k-points): 37 s on 16 vCPUs (AMD EPYC).", "r²SCAN single point with electric field gradients (12 atoms, 540 k-points): 55 s on 4 vCPUs (AMD EPYC).", "r²SCAN single point (12 atoms, 540 k-points): 1.8 min on 4 vCPUs (AMD EPYC).", "Together these used 21 vCPU-minutes."]}}